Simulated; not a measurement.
{"film": "amorphous In–Ga–Zn oxide (In:Ga:Zn = 1:4:1)", "defect": "an oxygen vacancy", "method": "Plane-wave PAW DFT in VASP 6.6.1, with the potentials In_d, Ga_d_GW, Zn, O and H, at 450 eV, in a periodic amorphous cell of about 72 metal atoms, made self-consistent at the one k-point (¼, ¼, ¼). Each run begins with a rough one in PBEsol, which in a charged cell gives a BRMIX warning, as it starts from neutral atoms. Every run is a single point at a structure that r²SCAN relaxed in our DFT code, in a cell that a learned potential had quenched. A defect's structure is a minimum from a search about one site. It needn't be the lowest there, nor its charge the stable one. The cell has one defect for about 100 O, and a uniform background cancels any charge. Its O are matched to the perfect film's by the least movement, which also names any vacant site, and a distance from the defect is from the nearest of that site and its H. r²SCAN and LAK are meta-GGAs, and HSE06 is a screened hybrid. A shift is a core electron's binding energy, as XPS sees it, less its element's mean in the perfect cell. An initial-state shift has no hole, and is that of the depth of r²SCAN's 1s level, for the metals too. A shift with the hole comes from the cost in total energy of taking an electron from one atom's O 1s, In 3d, Ga 2p or Zn 2p shell and out of the cell, while the valence electrons relax, without spin, and the atoms and the other core electrons are held. That cost less the 1s level's depth is set against its mean over eight O, or two atoms of that metal, drawn at random from the perfect cell, and the difference is added to the initial-state shift. A defect's cell is aligned with the perfect one on the levels of the half of the atoms that lie furthest from the defect. The atoms described are any hydroxyl's O, the nearest metal to any H on metal and, where electrons are trapped, the nearby metal or pair of metals whose spheres gain most s electrons in r²SCAN. Beside an H, those must also match the metals that hold the electrons in our DFT code. If that leaves no O or no metal, the most changed one is added, which is that within 4 Å whose 1s level the defect moves most, up or down. In, Ga and Zn count as bonded to O within 2.65, 2.35 and 2.5 Å, and to H within 2.45, 2.2 and 2.25, and H to O within 1.3.", "film's_making": "The film is modelled by 8 cubic, periodic and stoichiometric cells of 174 atoms, with no surface and no hydrogen of their own. A learned potential cooled each from a melt, at 10 K/ps from 1,900 to 700 K, at no pressure. r²SCAN relaxed the cells to zero pressure, though a cube keeps a shear stress of about 1 GPa, and aged them: it put a vacancy (neutral, and +2) or a proton at each O, or a hydride beside each metal atom, relaxed, undid that and relaxed again, and kept any form that was over 0.04 eV lower with no O–O or metal–metal bond. A wider search can still find lower ones. A sputtered or ALD film isn't made so, and its structure may differ.", "known_errors": "An initial-state shift can have the wrong sign beside a defect: in our first 450 or so defects, r²SCAN's hole added 0.4 to 1.0 eV at a hydroxyl, and took 0.3 to 1.0 eV from a metal with trapped electrons, 0.2 ± 0.1 from a hydride's metal and 0.1 ± 0.2 from an O beside a vacancy. Beside a charged defect that was alone, with no free carriers, the shifts would be roughly 0.2 eV higher for each positive charge and lower for each negative one, which can be 100% of them, and that isn't added. The few drawn atoms leave the zero of the shifts with a hole unsure by about 0.04 eV, or 8% of a shift of 0.5 eV. In five defects' cells, a cutoff of 600 eV or four k-points moved r²SCAN's shifts by at most 0.01 eV, or 2% of their mean size. Between gases, such shifts were within about 5% of those of PySCF with all electrons, though each metal had only two or three gases. No larger cell was tried, and no second code has repeated a film.", "lab_check": "Against hydroxyls' measured O 1s shifts in eight crystalline hydroxides and oxyhydroxides, r²SCAN's were 14% (0.16 eV) off on average, mostly too small, which passes our bar of 25%. LAK's and HSE06's were 12% off. In amorphous InGaZnO₄, ZnGa₂O₄ and ZnAl₂O₄, seven separations of O 1s from a metal's line, less the same in that metal's own oxide, were 92% (0.23 eV) off in r²SCAN, which misses that bar, though the sources themselves scatter by 0.1 to 0.3 eV. The shifts of metal–metal bonds in GaSe and InSe had the right sign and were 33% too small, but are too few for a test. No shift at a vacancy or a hydride was checked.", "series": "XPS shifts: oxygen vacancies in amorphous In–Ga–Zn oxide (In:Ga:Zn = 1:4:1)", "cell": {"name": "cell 2, site 75", "atoms_with_no_defect": "In12 Ga48 Zn12 O102", "side_Å": 12.82, "film's_density_g/cm³": 5.53}, "charge": "0", "metals_about_the_vacant_site_in_the_perfect_film": "InGa2", "atoms_within_4_Å_of_the_defect_or_described_below,_by_their_numbers_in_this_cell,_xyz_in_Å": "the vacant site: 0.00 0.00 0.00; Ga 27: -0.96 -0.66 0.68; Ga 46: 1.38 -0.74 -0.11; O 101: -1.94 -0.32 -1.00; In 11: -0.10 1.35 -1.78; O 146: 1.60 0.08 -1.81; O 114: 1.03 2.42 -0.40; O 112: -2.20 0.45 1.48; O 148: 1.20 -2.58 -0.55; O 88: -1.11 -2.37 1.33; O 126: 2.92 0.27 0.41; In 6: -3.05 1.38 -0.20; Ga 55: 2.78 1.84 -0.69; O 124: -1.95 2.48 -1.65; Ga 54: -2.23 -0.84 -2.74; Ga 37: 0.28 -3.60 0.96; O 98: -1.29 0.63 -3.50; O 143: 1.28 -0.09 3.69; O 96: -1.29 3.17 1.98; In 9: 0.43 3.83 0.99", "atoms": [{"line": "O 1s of atom 148", "is": "the most changed O within 4 Å", "neighbours_(and_how_many_O_each_metal_has)": "Ga at 1.81 Å (4 O), Ga at 1.90 Å (3 O), Ga at 2.04 Å (5 O)", "from_the_defect_Å": 2.89, "in_the_perfect_film": "Ga at 1.82 Å (4 O), Ga at 1.84 Å (4 O), Ga at 2.11 Å (5 O)", "moved_from_there_Å": 0.06, "initial-state_shift_in_r²SCAN_eV": 0.06, "of_which_the_change_from_the_perfect_film_eV": -0.36, "shift_with_the_hole_eV": {"r²SCAN": -0.04, "LAK": -0.05, "HSE06": -0.06}}, {"line": "Ga 2p of atom 27", "is": "a metal with a share of the trapped electrons", "neighbours": "O at 1.84, 1.85 and 1.97 Å; nearest metal Ga at 2.46 Å", "from_the_defect_Å": 1.34, "in_the_perfect_film": "O at 1.79, 1.83, 1.83 and 1.87 Å; nearest metal In at 2.89 Å", "moved_from_there_Å": 0.6, "s_electrons_gained_in_r²SCAN": 0.09, "initial-state_shift_in_r²SCAN_eV": -0.03, "of_which_the_change_from_the_perfect_film_eV": 0.27, "shift_with_the_hole_eV": {"r²SCAN": -0.41, "LAK": -0.47, "HSE06": -0.44}}, {"line": "Ga 2p of atom 46", "is": "a metal with a share of the trapped electrons", "neighbours": "O at 1.90, 1.90 and 1.91 Å; nearest metal Ga at 2.46 Å", "from_the_defect_Å": 1.57, "in_the_perfect_film": "O at 1.84, 1.84, 1.86 and 1.89 Å; nearest metal Ga at 2.92 Å", "moved_from_there_Å": 0.31, "s_electrons_gained_in_r²SCAN": 0.09, "initial-state_shift_in_r²SCAN_eV": 0.16, "of_which_the_change_from_the_perfect_film_eV": -0.02, "shift_with_the_hole_eV": {"r²SCAN": -0.24, "LAK": -0.27, "HSE06": -0.27}}], "other_atoms_within_4_Å": {"columns": "the atom (and its neighbours), its distance from the defect in Å, its initial-state shift in r²SCAN, and the change in that from the perfect film, in eV", "rows": ["O 101 (In2Ga2, was InGa2) 2.21 0.30 0.26", "In 11 (6 O) 2.23 0.02 0.34", "O 146 (In2Ga, was In2Ga2) 2.42 -0.08 0.05", "O 114 (In2Ga) 2.66 -0.30 0.36", "O 112 (In2Ga) 2.69 -0.23 0.09", "O 88 (InGa2) 2.94 -0.12 -0.35", "O 126 (Ga3) 2.96 0.14 0.03", "In 6 (5 O) 3.36 0.45 0.09", "Ga 55 (4 O, was 5 O) 3.40 -0.27 0.21", "O 124 (In2GaZn) 3.56 0.10 -0.13", "Ga 54 (4 O) 3.63 0.29 0.13", "Ga 37 (5 O) 3.74 -0.04 -0.23", "O 98 (In2Ga2) 3.78 0.23 -0.12", "O 143 (Ga2Zn) 3.91 0.18 0.01", "O 96 (In2Ga) 3.96 -0.94 -0.01", "In 9 (6 O) 3.98 -0.39 0.04"]}, "initial-state_shifts_in_r²SCAN_of_the_cell's_101_O": {"mean_change_from_the_perfect_film_of_the_11_within_4_Å_eV": -0.01, "greatest_eV": {"here": 1.23, "at_the_same_sites_in_the_perfect_film": 1.29}, "number_over_+0.8_eV": {"here": 1, "at_the_same_sites_in_the_perfect_film": 1}}, "mean_seconds_for_one_hole_on_16_vCPUs,_with_the_last_two_starting_from_r²SCAN's_orbitals": {"the start in PBEsol": 330, "r²SCAN": 547, "LAK": 497, "HSE06": 3327}, "run_times": ["r²SCAN ground state, with core levels and field gradients, in VASP, 2 runs (173 to 174 atoms): 431 to 726 s each on 16 vCPUs (AMD EPYC).", "single points with a core hole in r²SCAN, then LAK, then HSE06, in VASP, 3 runs (173 atoms): 4,149 to 5,319 s each on 16 vCPUs (AMD EPYC, Intel Xeon).", "LAK ground state, with core levels and field gradients, in VASP (173 atoms): 1,060 s on 16 vCPUs (AMD EPYC).", "HSE06 ground state, with core levels and field gradients, in VASP (173 atoms): 3,405 s on 16 vCPUs (AMD EPYC)."]}